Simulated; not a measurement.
{"formula": "HfZr2NiPd3As4", "space_group": "Pm", "property": "electric field gradients and quadrupole couplings", "method": {"name": "r²SCAN", "program": "our DFT code", "known_error": "In our tests on 74 crystals, 83 quadrupole couplings of various elements lay typically 10% from the measured ones, and within 25% four times in five, though small ones can be far off."}, "notes": ["The gradients are for atoms at rest. Vzz is the tensor's principal value of largest size. A coupling is the size of eQVzz/h, for the isotope's tabulated quadrupole moment Q (Stone, IAEA, INDC(NDS)-0833, 2021). A site's number counts its element's sites in the structure's order.", "Spin–orbit coupling is left out, which can move the gradients at and beside Hf. In our tests it moved some heavy elements' by next to nothing, and Bi's in Bi₂Se₃ by over half.", "The gradient at Ni is less sure than the known error says. In our repeats of gradients over 0.3 × 10²¹ V/m² that passed our other checks, our DFT code's and VASP's sizes differed by over a quarter at 17 of 48 sites of Ni and 12 of 44 of Ir, against 4% of all others."], "caution": "Some of these results are doubtful; see the notes after them.", "structure": {"cell": {"a": 6.619, "b": 3.891, "c": 7.517, "beta": 90.29}, "sites": [["Hf", "1a", 0, 0, 0], ["Zr", "1b", 0.0711, 0.5, 0.6197], ["Zr", "1b", 0.5605, 0.5, 0.4807], ["Ni", "1b", 0.1557, 0.5, 0.2484], ["Pd", "1a", 0.3742, 0, 0.742], ["Pd", "1a", 0.9035, 0, 0.3659], ["Pd", "1b", 0.6701, 0.5, 0.8679], ["As", "1a", 0.2898, 0, 0.3986], ["As", "1a", 0.7805, 0, 0.6813], ["As", "1b", 0.2783, 0.5, 0.949], ["As", "1b", 0.7687, 0.5, 0.1822]], "relaxed_in": "r²SCAN", "starting_structure": "a calculated one from the Open Quantum Materials Database"}, "values": {"sites": {"Hf": {"Vzz_1e21_V_per_m2": 13.4, "asymmetry": 0.88, "isotope": "177Hf", "quadrupole_coupling_size_MHz": 1091, "highest_NQR_line_MHz": 215}, "Zr1": {"Vzz_1e21_V_per_m2": -3.0, "asymmetry": 0.37, "isotope": "91Zr", "quadrupole_coupling_size_MHz": 12.8, "highest_NQR_line_MHz": 3.73}, "Zr2": {"Vzz_1e21_V_per_m2": -3.84, "asymmetry": 0.4, "isotope": "91Zr", "quadrupole_coupling_size_MHz": 16.3, "highest_NQR_line_MHz": 4.75}, "Ni": {"Vzz_1e21_V_per_m2": -2.33, "asymmetry": 0.28, "isotope": "61Ni", "quadrupole_coupling_size_MHz": 9.14, "highest_NQR_line_MHz": 4.63}, "Pd1": {"Vzz_1e21_V_per_m2": null}, "Pd2": {"Vzz_1e21_V_per_m2": null}, "Pd3": {"Vzz_1e21_V_per_m2": null}, "As1": {"Vzz_1e21_V_per_m2": 11.8, "asymmetry": 0.19, "Vzz_axis": "towards a neighbouring Pd", "isotope": "75As", "quadrupole_coupling_size_MHz": 89.0, "highest_NQR_line_MHz": 44.8}, "As2": {"Vzz_1e21_V_per_m2": 6.48, "asymmetry": 0.16, "Vzz_axis": "at 13° to its shortest bond (to Pd)", "isotope": "75As", "quadrupole_coupling_size_MHz": 48.7, "highest_NQR_line_MHz": 24.5}, "As3": {"Vzz_1e21_V_per_m2": 2.53, "asymmetry": 0.77, "Vzz_axis": "at 37° to its shortest bond (to Ni)", "isotope": "75As", "quadrupole_coupling_size_MHz": 19.0, "highest_NQR_line_MHz": 10.4}, "As4": {"Vzz_1e21_V_per_m2": -14.3, "asymmetry": 0.78, "Vzz_axis": "towards a neighbouring Zr", "isotope": "75As", "quadrupole_coupling_size_MHz": 108, "highest_NQR_line_MHz": 59.2}}}, "ground_state": {"method": "r²SCAN", "program": "our DFT code", "energy_above_hull_meV_per_atom": 17, "magnetic_order": "none"}, "notes_on_the_results": {"notes": ["In 10²¹ V/m², Vzz comes out as +2.15 (asymmetry 0.57) at Pd1, +3.82 (asymmetry 0.22) at Pd2 and −3.29 (asymmetry 0.22) at Pd3. That isn't given as a value, since it's what is left of large parts that cancel, on which our codes have disagreed.", "By Löwdin's projections, As1's p orbital along the axis of Vzz holds 1.20 electrons, and the two across it 1.32 each on average; As2's p orbital along the axis of Vzz holds 1.27 electrons, and the two across it 1.30 each on average; As4's p orbital along the axis of Vzz holds 1.35 electrons, and the two across it 1.22 each on average. These counts move charge from anions to cations, so they compare only between sites with like neighbours, and to about 0.03 electron. In our tests an imbalance of under 0.2 electron followed the gradient poorly.", "At Hf, Zr1, Zr2 and Ni, a coarser mesh of k-points may change the gradient by up to a quarter, or by 0.04 × 10²¹ V/m² where it is small.", "Where the asymmetry is near 1, Vzz's sign and axis say little."]}, "run_times": {"this_property": ["Our DFT code, r²SCAN single point with electric field gradients, 2 runs (11 atoms): 57 s (450 k-points) and 92 s (924 k-points) on 16 vCPUs (Intel Xeon).", "Our DFT code, r²SCAN single point (11 atoms, 450 k-points): 62 s on 16 vCPUs (Intel Xeon).", "Together these used 56 vCPU-minutes."]}}